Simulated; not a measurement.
{"material": "amorphous Si₉₅Sr₅ oxynitride with 48% N", "nominal_atomic_percent": {"N": 29.34, "O": 31.79, "Si": 36.93, "Sr": 1.94}, "how_its_cells_were_made": "The learned potential PET-MAD-S 1.6 cooled 6 melts of about 102 atoms (starting temperature 3700 to 4200 K) at 81 to 92 K/ps, with its pressure corrected to DFT's, to 45% of their starting temperature, and then to 300 K in a few ps. VASP, in r²SCAN+rVV10 without spin, then relaxed each glass's atoms and volume at 0 K. Springs kept the hot anions from pairing. So fast a quench leaves more disorder than a real glass has, and the composition may really crystallise or unmix.", "cell": "Number 6 of 6. One cell's values scatter about the glass's.", "atoms_in_the_cell": {"N": 30, "O": 33, "Si": 38, "Sr": 2}, "structure": {"method": "A learned potential's quench, last relaxed in r²SCAN+rVV10 by our DFT code.", "cubic_cell_side_angstrom": 10.921, "positions_angstrom": {"N": [[9.87, 0.11, 9.35], [0.48, 2.8, 1.09], [5.51, 10.56, 5.26], [7.86, 2.61, 9.44], [8.27, 6.02, 4.47], [9.47, 1.37, 7.36], [10.73, 3.82, 3.5], [9.1, 10.16, 1.02], [5.78, 4.22, 8.44], [2.58, 2.87, 7.22], [0.83, 2.31, 5.19], [4.75, 4.84, 5.9], [2.47, 7.4, 9.98], [2.63, 9.8, 10.34], [2.94, 0.35, 5.67], [10.19, 4.63, 6.11], [7.3, 10.54, 2.74], [7.19, 9.1, 7.51], [4.98, 8.33, 2.96], [7.15, 8.19, 1.08], [10.11, 9.14, 7.12], [7.44, 4.63, 6.78], [9.76, 1.44, 2.37], [4.32, 2.53, 5.21], [4.52, 0.89, 3.05], [1.89, 1.32, 9.24], [10.86, 6.98, 4.7], [8.71, 3.84, 1.21], [2.03, 4.73, 5.07], [7.09, 1.55, 1.19]], "O": [[5.3, 10.24, 0.96], [1.83, 4.0, 9.69], [4.26, 5.47, 10.05], [1.58, 0.75, 2.78], [4.7, 8.94, 8.69], [8.1, 10.86, 5.62], [0.63, 0.16, 0.47], [5.55, 6.88, 7.23], [1.28, 9.12, 5.36], [6.39, 3.77, 3.66], [0.87, 0.31, 7.06], [0.11, 8.76, 10.43], [3.07, 1.28, 0.81], [4.08, 2.81, 9.71], [3.77, 8.62, 5.31], [10.41, 2.89, 9.51], [6.5, 7.27, 9.48], [8.76, 8.29, 9.47], [2.67, 2.98, 3.01], [0.97, 6.81, 6.86], [10.78, 5.13, 10.91], [8.83, 2.43, 5.0], [8.87, 6.85, 7.12], [1.58, 8.43, 1.66], [9.68, 6.24, 2.14], [9.0, 8.4, 3.23], [3.1, 5.87, 1.5], [2.49, 9.12, 7.61], [6.96, 2.07, 6.88], [4.69, 7.64, 0.41], [6.62, 8.44, 5.06], [8.28, 6.09, 10.82], [6.11, 3.91, 0.21]], "Si": [[5.01, 4.1, 9.91], [10.25, 3.21, 5.11], [7.7, 7.55, 10.48], [0.61, 5.66, 5.72], [6.9, 9.81, 5.93], [5.42, 8.66, 1.38], [1.45, 3.44, 3.99], [5.86, 5.31, 7.13], [4.39, 0.85, 4.85], [0.5, 3.67, 10.52], [2.26, 0.47, 10.54], [3.03, 1.47, 2.4], [1.78, 1.48, 6.38], [0.24, 8.11, 6.07], [9.37, 1.78, 9.03], [10.26, 10.13, 10.72], [5.51, 3.66, 4.91], [5.96, 8.1, 8.21], [9.42, 5.39, 0.79], [7.14, 3.32, 7.98], [3.31, 3.82, 6.01], [3.12, 8.77, 9.08], [10.01, 3.14, 2.11], [8.74, 8.32, 7.81], [8.66, 5.57, 6.03], [9.45, 6.87, 3.67], [2.67, 9.61, 6.07], [2.62, 2.74, 8.96], [0.43, 1.2, 1.73], [5.91, 0.42, 2.01], [8.4, 0.61, 1.84], [7.45, 2.97, 0.26], [10.37, 10.81, 7.67], [8.3, 1.44, 6.17], [1.64, 8.52, 0.1], [5.17, 8.96, 4.47], [8.16, 9.16, 2.09], [3.51, 6.52, 0.12]], "Sr": [[2.5, 7.24, 3.34], [6.51, 5.86, 2.58]]}}, "density": {"method": "The volume that VASP's r²SCAN+rVV10 gave after the learned potential's quench.", "known_error": "It was 4% from the measured density (root mean square) in 45 oxide glasses and dense films.", "g_per_cm3": 2.79}, "thermal_conductivity": {"method": "Calculated by the harmonic theory of Allen and Feldman, in r²SCAN+rVV10 without spin, by our plane-wave PAW DFT code. That relaxed the cell's atoms again at its volume, to 0.003 eV/Å, and found its force constants by perturbation theory, at 500 eV and Γ. They were interpolated to 4×4×4 wavevectors, with the long-ranged forces of the Born charges. A mode's diffusivity sums its couplings to the others by the heat flux, and we gave that sum's delta function a Gaussian's standard deviation of 1.6 meV, which is four spacings of the lower half of the modes. The modes have Bose–Einstein statistics, and the structure is frozen at every temperature. Anharmonicity, the long free paths of sound waves, any electrons' heat and a film's interfaces are left out.", "known_error": "It usually reads low, and it failed its check on films. For about 55 bulk oxide glasses at room temperature, it gave a median 0.8 of the measured value, and 0.65 to 1.1 for eight in ten. About a quarter of those were measured as diffusivities, which we multiplied by our own heat capacities. For 19 oxide and nitride films the median was 0.8 too, but that range was 0.5 to 1.6, and it predicted the changes between one laboratory's films no better than assuming none. In–Zn and In–Ga–Zn oxides read 0.45 to 0.75, and no oxide of Hf or Zr could be checked. Other temperatures are nearly unchecked, and the cold values can be much lower still, as Si₃N₄'s was at 100 K.", "at_300_k_w_per_m_k": 1.0, "along_x_y_and_z_at_300_k_w_per_m_k": [1.03, 1.02, 0.968], "by_temperature_w_per_m_k": {"100 K": 0.407, "150 K": 0.623, "200 K": 0.786, "250 K": 0.91, "300 K": 1.0, "400 K": 1.13, "500 K": 1.22, "600 K": 1.27}}, "dielectric_response": {"method": "Perturbation theory in r²SCAN+rVV10 by our DFT code, on a shifted 2×2×2 mesh, with the ions' part from the harmonic modes at Γ. One soft mode can dominate that part in a cell.", "known_error": "These weren't themselves checked against measurements. In 356 oxide cells both constants were a median 2% above those of a method in VASP, whose static constant erred by about 25% against measured oxides. That one was 1.6 to 1.8 times too high for five of nine films with much La or Zr, and only 0.4 to 0.6 of the four highest measured constants, those of Nb₂O₅, SrTa₂O₆, LaLuO₃ and a bismuth borate.", "electronic_dielectric_constant": 3.06, "static_dielectric_constant": 6.94, "mean_born_charges_e": {"N": -2.16, "O": -1.82, "Si": 3.15, "Sr": 2.5}}, "run_times": ["r²SCAN+rVV10 relaxation, perturbation theory with a field and Allen–Feldman sums in our DFT code (103 atoms): 379 s on 16 vCPUs (AMD EPYC)."]}